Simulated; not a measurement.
{"material": "amorphous In₀.₈Ga₀.₂O₁.₅ on InP", "family": "amorphous insulators on silicon, germanium and other cubic channels", "design": {"channel": "InP", "host": "In", "guest": "Ga", "share": 0.2, "nitrogen": 0}, "what": "one cell of amorphous In₀.₈Ga₀.₂O₁.₅", "formula": "Ga9In37O69", "method": "Quenched from the melt with the learned potential PET-MAD, which also gave the vibrations, and relaxed with its cell in r²SCAN (our DFT code). The gap with vibrations is from one snapshot, so its difference from the gap at rest is noisy. A gap is at Γ. It passes over one filled level for every 20 anions, and up to as many empty ones that are spread over fewer than ten atoms. The optical permittivity is from r²SCAN in VASP.", "check_against_measurements": {"summary": "This method failed its check, against internal photoemission from one group on 12 channels and photoemission from seven groups on silicon. Between channels, a change in the insulator's conduction edge over the channel's valence edge was 0.68 eV off (root mean square), where 0.5 was allowed and predicting no change gives 0.70. A change of insulator was 0.69 eV off for electrons, against 0.64, and 0.87 for holes, against 0.92. Without silica, both were about twice as far off as predicting no change. Against internal photoemission, the conduction edges of insulators other than silica lay 0.5 eV too low on silicon, on average, and 0.5 eV too high on germanium. Barriers for holes were 0.7 eV too high on average, and Al₂O₃'s and HfO₂'s on silicon 0.9 to 2.3 eV too high. Nine of the alloy channels weren't compared, SiGe among them. The channel's gap, which the barrier for electrons subtracts, is unchecked, as are the density, the permittivity and the bonds.", "properties": {}}, "caveats": ["By our own rule, a cell is partly crystallised if its cations' strongest Bragg peak is over half a perfect crystal's. Glassy ones have 0.15 to 0.4 of it, and some lie between.", "The hybrid's gaps of these glasses can miss those of real films by about 2 eV either way. Silica's is 9.9 eV against a measured 8.9 (Afanas'ev and Stesmans, 2000)."], "quench_ps": 14.4, "partly_crystallised": false, "density_g_cm3": 6.328, "optical_permittivity_zz": 4.229, "gap_ev": {"r2scan": 1.443, "hse06": 2.427, "dielectric_dependent_pbe0": 3.026, "dielectric_dependent_pbe0_with_vibrations": 2.803}, "cations": {"Ga": {"anions_around": 4.333, "median_bond_angstrom": 1.875}, "In": {"anions_around": 5.378, "median_bond_angstrom": 2.163}}, "largest_force_left_ev_angstrom": 0.036, "structure_from_learned_potential": {"lattice_angstrom": [[11.634, 0.0, 0.0], [0.0, 11.634, 0.0], [0.0, 0.0, 11.634]], "sites_fractional": [["O", 0.0158, 0.4906, 0.107], ["O", 0.8055, 0.5002, 0.6852], ["O", 0.6944, 0.8947, 0.4829], ["O", 0.9893, 0.184, 0.0618], ["In", 0.7209, 0.0852, 0.5963], ["In", 0.1633, 0.5759, 0.0476], ["Ga", 0.3328, 0.7061, 0.2564], ["In", 0.9601, 0.1377, 0.2349], ["O", 0.4488, 0.8119, 0.2784], ["In", 0.4722, 0.5174, 0.4634], ["O", 0.2555, 0.7029, 0.7461], ["In", 0.9147, 0.537, 0.5358], ["In", 0.2266, 0.4763, 0.7374], ["O", 0.3354, 0.5961, 0.3619], ["Ga", 0.2138, 0.5659, 0.4611], ["In", 0.5023, 0.4347, 0.8011], ["Ga", 0.3851, 0.9854, 0.553], ["O", 0.5062, 0.6981, 0.7776], ["O", 0.4039, 0.366, 0.4021], ["Ga", 0.0027, 0.3767, 0.3538], ["O", 0.3115, 0.07, 0.8231], ["In", 0.0813, 0.8379, 0.3917], ["O", 0.1562, 0.0033, 0.0123], ["In", 0.5452, 0.2177, 0.1254], ["O", 0.0421, 0.1207, 0.8108], ["O", 0.6141, 0.291, 0.7788], ["In", 0.996, 0.0011, 0.68], ["In", 0.344, 0.971, 0.3062], ["O", 0.958, 0.7545, 0.2878], ["O", 0.9474, 0.6938, 0.7953], ["O", 0.7779, 0.6585, 0.4997], ["O", 0.3513, 0.8417, 0.9413], ["O", 0.6449, 0.4877, 0.9119], ["In", 0.9532, 0.5169, 0.8048], ["O", 0.845, 0.733, 0.0708], ["O", 0.7514, 0.5379, 0.201], ["O", 0.3579, 0.2271, 0.1494], ["O", 0.0967, 0.8828, 0.7664], ["O", 0.8833, 0.2964, 0.2727], ["In", 0.3083, 0.1069, 0.0169], ["In", 0.8431, 0.8525, 0.2042], ["In", 0.6628, 0.023, 0.3202], ["O", 0.1437, 0.7025, 0.4922], ["In", 0.1518, 0.1123, 0.4296], ["O", 0.9722, 0.8424, 0.555], ["O", 0.5156, 0.3982, 0.1038], ["O", 0.5047, 0.6906, 0.5447], ["O", 0.2066, 0.2581, 0.9522], ["In", 0.6181, 0.541, 0.0873], ["O", 0.1053, 0.3351, 0.7036], ["In", 0.2217, 0.8504, 0.0786], ["In", 0.7421, 0.2707, 0.3764], ["In", 0.6607, 0.6252, 0.6506], ["O", 0.3158, 0.5463, 0.5905], ["O", 0.092, 0.7413, 0.0231], ["O", 0.2471, 0.9532, 0.4709], ["O", 0.5917, 0.203, 0.3034], ["O", 0.3674, 0.5096, 0.8969], ["In", 0.7375, 0.0361, 0.0214], ["Ga", 0.8097, 0.8342, 0.5755], ["O", 0.6304, 0.9086, 0.9536], ["In", 0.4134, 0.6771, 0.937], ["O", 0.6707, 0.8484, 0.2514], ["In", 0.0538, 0.3434, 0.0081], ["O", 0.3103, 0.15, 0.3572], ["O", 0.4873, 0.9987, 0.4237], ["O", 0.5886, 0.034, 0.7181], ["O", 0.5599, 0.4785, 0.6346], ["In", 0.357, 0.3605, 0.0152], ["O", 0.7886, 0.1036, 0.422], ["O", 0.1213, 0.4936, 0.8885], ["O", 0.5913, 0.0377, 0.1466], ["In", 0.5955, 0.869, 0.7831], ["In", 0.4639, 0.2045, 0.447], ["O", 0.0536, 0.5513, 0.6493], ["O", 0.9458, 0.3581, 0.505], ["Ga", 0.738, 0.552, 0.3619], ["O", 0.1488, 0.4472, 0.3825], ["O", 0.3057, 0.673, 0.1026], ["O", 0.5874, 0.6034, 0.3497], ["O", 0.8997, 0.9671, 0.9572], ["In", 0.2031, 0.2065, 0.7751], ["Ga", 0.9827, 0.2658, 0.6273], ["In", 0.7055, 0.355, 0.6283], ["Ga", 0.0235, 0.0697, 0.958], ["In", 0.2685, 0.3305, 0.2811], ["In", 0.7368, 0.3314, 0.9092], ["O", 0.824, 0.026, 0.1872], ["O", 0.8333, 0.2288, 0.6692], ["O", 0.7259, 0.7756, 0.7035], ["In", 0.5826, 0.7775, 0.4004], ["In", 0.4717, 0.1629, 0.7677], ["O", 0.0988, 0.2456, 0.3098], ["O", 0.8264, 0.9692, 0.6735], ["In", 0.5336, 0.8689, 0.1108], ["O", 0.2325, 0.426, 0.1255], ["O", 0.3844, 0.1353, 0.6028], ["O", 0.396, 0.8739, 0.6639], ["O", 0.6192, 0.2234, 0.5391], ["O", 0.0473, 0.006, 0.3275], ["Ga", 0.3894, 0.704, 0.6559], ["In", 0.2697, 0.8952, 0.7964], ["O", 0.9144, 0.5242, 0.355], ["O", 0.456, 0.2037, 0.9499], ["O", 0.0642, 0.1337, 0.5805], ["In", 0.9169, 0.6067, 0.1862], ["O", 0.906, 0.3774, 0.9012], ["O", 0.2185, 0.8241, 0.2634], ["In", 0.945, 0.7947, 0.9353], ["In", 0.084, 0.7304, 0.6664], ["O", 0.5418, 0.6964, 0.0574], ["O", 0.7085, 0.4254, 0.4536], ["O", 0.7081, 0.2099, 0.0299], ["O", 0.3629, 0.9679, 0.1276], ["O", 0.3524, 0.3298, 0.7551]]}, "structure_after_r2scan": {"lattice_angstrom": [[11.5, -0.102, -0.154], [-0.102, 11.933, -0.029], [-0.154, -0.029, 11.438]], "sites_fractional": [["O", 0.0069, 0.4993, 0.0958], ["O", 0.8057, 0.504, 0.6861], ["O", 0.6965, 0.8879, 0.47], ["O", 0.9926, 0.1846, 0.0655], ["In", 0.7229, 0.0975, 0.6063], ["In", 0.1608, 0.5773, 0.0474], ["Ga", 0.331, 0.7085, 0.2604], ["In", 0.9611, 0.1365, 0.2394], ["O", 0.4489, 0.8127, 0.2838], ["In", 0.4676, 0.5159, 0.4609], ["O", 0.2612, 0.7173, 0.7413], ["In", 0.9119, 0.5339, 0.5349], ["In", 0.2271, 0.4673, 0.7361], ["O", 0.3284, 0.596, 0.3614], ["Ga", 0.2072, 0.568, 0.4619], ["In", 0.5063, 0.4408, 0.8035], ["Ga", 0.3986, 0.9903, 0.5612], ["O", 0.5095, 0.6931, 0.7754], ["O", 0.4007, 0.3632, 0.4035], ["Ga", 0.0014, 0.3746, 0.3556], ["O", 0.3094, 0.0662, 0.8211], ["In", 0.0801, 0.8392, 0.3933], ["O", 0.1533, 0.0027, 0.0191], ["In", 0.5455, 0.2176, 0.1251], ["O", 0.0404, 0.1176, 0.8125], ["O", 0.6143, 0.2976, 0.785], ["In", 0.0017, 0.9981, 0.6805], ["In", 0.3464, 0.967, 0.3128], ["O", 0.9518, 0.757, 0.2899], ["O", 0.9458, 0.6912, 0.7929], ["O", 0.7692, 0.6481, 0.4907], ["O", 0.3582, 0.8426, 0.9451], ["O", 0.6537, 0.4943, 0.913], ["In", 0.9537, 0.5189, 0.8106], ["O", 0.8468, 0.7323, 0.0646], ["O", 0.7513, 0.5363, 0.196], ["O", 0.3559, 0.2326, 0.1498], ["O", 0.0969, 0.8799, 0.7714], ["O", 0.8828, 0.2923, 0.2704], ["In", 0.3062, 0.1056, 0.0212], ["In", 0.842, 0.8534, 0.1938], ["In", 0.6639, 0.0177, 0.3223], ["O", 0.1388, 0.7019, 0.4922], ["In", 0.159, 0.1092, 0.4364], ["O", 0.9718, 0.8447, 0.5572], ["O", 0.5172, 0.3959, 0.0891], ["O", 0.5054, 0.6875, 0.5373], ["O", 0.2044, 0.2527, 0.9497], ["In", 0.6104, 0.546, 0.0869], ["O", 0.1108, 0.3297, 0.6995], ["In", 0.2218, 0.8509, 0.0777], ["In", 0.7458, 0.2677, 0.381], ["In", 0.6633, 0.6278, 0.6506], ["O", 0.3137, 0.5478, 0.5941], ["O", 0.0946, 0.7411, 0.0153], ["O", 0.2535, 0.9527, 0.4818], ["O", 0.5928, 0.2033, 0.3028], ["O", 0.3671, 0.512, 0.894], ["In", 0.7338, 0.0395, 0.0221], ["Ga", 0.8087, 0.8464, 0.5764], ["O", 0.6278, 0.9115, 0.9492], ["In", 0.4086, 0.6784, 0.9316], ["O", 0.6692, 0.8461, 0.2399], ["In", 0.0573, 0.3436, 0.0134], ["O", 0.3105, 0.1439, 0.3527], ["O", 0.4935, 0.0098, 0.4283], ["O", 0.5903, 0.0406, 0.7198], ["O", 0.56, 0.4811, 0.6339], ["In", 0.3517, 0.3574, 0.0085], ["O", 0.7877, 0.1046, 0.4301], ["O", 0.1251, 0.493, 0.8864], ["O", 0.5891, 0.0381, 0.1461], ["In", 0.5913, 0.8731, 0.7755], ["In", 0.465, 0.2044, 0.4428], ["O", 0.0556, 0.5494, 0.6509], ["O", 0.9407, 0.3558, 0.506], ["Ga", 0.7327, 0.5431, 0.3571], ["O", 0.1477, 0.4465, 0.3822], ["O", 0.3047, 0.6727, 0.1036], ["O", 0.5789, 0.5924, 0.3355], ["O", 0.8976, 0.9661, 0.962], ["In", 0.2032, 0.2004, 0.7717], ["Ga", 0.9817, 0.2633, 0.6273], ["In", 0.7033, 0.3602, 0.6318], ["Ga", 0.0215, 0.0703, 0.9621], ["In", 0.2637, 0.3274, 0.28], ["In", 0.7379, 0.3383, 0.922], ["O", 0.8243, 0.0243, 0.1914], ["O", 0.8323, 0.2351, 0.6744], ["O", 0.7236, 0.7818, 0.6982], ["In", 0.5945, 0.7619, 0.3892], ["In", 0.475, 0.1675, 0.7719], ["O", 0.0989, 0.2437, 0.3202], ["O", 0.8274, 0.9759, 0.6729], ["In", 0.5283, 0.8713, 0.1037], ["O", 0.2202, 0.4191, 0.1187], ["O", 0.3842, 0.1385, 0.6048], ["O", 0.4163, 0.8757, 0.6685], ["O", 0.6187, 0.2278, 0.543], ["O", 0.05, 0.005, 0.3315], ["Ga", 0.3936, 0.7029, 0.6516], ["In", 0.2762, 0.8954, 0.7935], ["O", 0.9167, 0.5198, 0.3533], ["O", 0.4562, 0.1936, 0.9543], ["O", 0.0652, 0.1338, 0.5836], ["In", 0.9164, 0.6106, 0.1875], ["O", 0.9097, 0.3745, 0.8989], ["O", 0.2168, 0.8232, 0.266], ["In", 0.9449, 0.7988, 0.9299], ["In", 0.0824, 0.728, 0.6689], ["O", 0.5399, 0.6989, 0.0561], ["O", 0.706, 0.4209, 0.4505], ["O", 0.7097, 0.2098, 0.0323], ["O", 0.3612, 0.9684, 0.1318], ["O", 0.3557, 0.3283, 0.7657]]}, "run_times": ["r²SCAN and HSE06 on the channel's crystal in our DFT code (8 atoms): 28 s on 16 vCPUs (AMD EPYC).", "melt, quench and vibrations of the glass with PET-MAD, 6 runs (115 atoms): 1,125 to 2,936 s each on 4 vCPUs (AMD EPYC, Intel Xeon).", "r²SCAN relaxation of the glass in our DFT code, 6 runs (115 atoms): 161 to 411 s each on 16 vCPUs (AMD EPYC, Intel Xeon).", "levels of the glass in our DFT code, once with HSE06 and twice with dielectric-dependent PBE0, 6 runs (115 atoms): 314 to 656 s each on 16 vCPUs (AMD EPYC, Intel Xeon).", "melt and quench of the insulator on the channel with PET-MAD, 10 runs (265 atoms): 1,167 to 1,641 s each on 16 vCPUs (AMD EPYC).", "r²SCAN relaxation of the stack in our DFT code, 10 runs (265 atoms): 251 to 533 s each on 16 vCPUs (AMD EPYC, Intel Xeon)."]}